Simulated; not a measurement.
{"formula": "Sb", "space_group": "R-3m", "property": "relaxed structure and ground state", "method": {"name": "HSEsol", "program": "dft", "in_general": "The crystal is relaxed with density functional theory in a plane-wave PAW code, using HSEsol, a hybrid of PBEsol with a quarter of exact exchange at short range, with spin. DFT starts from a learned potential's guess (PET-MAD or PET-OMat) where that lies near the starting structure, and from the starting structure too where the guess goes far. A few collinear magnetic orders are tried wherever a moment survives, and the relaxation keeps the starting symmetry unless such an order lowers it. All this is at 0 K, for perfectly ordered crystals, without zero-point energy, spin–orbit coupling, a Hubbard U or long-range dispersion forces. Here r²SCAN relaxes each crystal first and searches its magnetic orders. HSEsol then relaxes it again on a coarser k-mesh, and its energy is corrected to the usual mesh by the change that r²SCAN shows between the two. In HSE06, where we tested it, that leaves an error of about 2 meV per atom in an insulator, and up to 20 in a metal. Where both functionals give a crystal no moments and a gap of over 0.15 eV, and r²SCAN shows that the coarser mesh displaces its structure, that is corrected in the same way.", "caveats": ["HSEsol keeps HSE06's screening length, which HSE06's authors chose partly by its agreement with 13 solids' measured band gaps."]}, "notes": ["HSEsol began from r²SCAN's result, and ran on a coarser k-mesh. Its energy is corrected to the usual mesh by the change that r²SCAN shows between the two, which in a metal leaves it uncertain by 5 to 20 meV per atom."], "structure": {"cell": {"a": 4.29, "c": 11.256}, "sites": [["Sb", "6c", 0, 0, 0.2328]], "relaxed_in": "HSEsol", "starting_structure": "a measured one from the Crystallography Open Database", "before_relaxation": {"space_group": "R-3m", "cell": {"a": 4.308, "c": 11.274}, "sites": [["Sb", "6c", 0, 0, 0.2335]]}}, "values": {"volume_Å3_per_atom": 29.89, "density_g_per_cm3": 6.76, "formation_energy_eV_per_atom": 0.0, "band_gap_eV": 0.0, "magnetic_order": "none"}, "measured": ["Measured at 299 K: a = 4.308 Å and c = 11.274 Å (Schiferl and Barrett, Journal of Applied Crystallography, 1969; COD 9009655). The relaxed volume is 1.0% smaller. In the measured cell, the relaxed fractional coordinates put every atom within 0.01 Å of its measured place."], "notes_on_the_results": {"notes": ["Relaxed Sb: space group R-3m, 2 atoms in the primitive cell, 29.89 Å³ per atom, 6.76 g/cm³", "Neighbours: Sb has 6 Sb (3 at 2.89 and 3 at 3.35 Å) [octahedron, uneven bonds, angles 79 to 96°].", "The strongest bonds, judged by their lengths, form layers, and the shortest contact between those is Sb–Sb at 3.35 Å.", "Formation energy: 0.000 eV per atom, from rhombohedral Sb (space group R-3m).", "Magnetism: no moments.", "r²SCAN had relaxed the crystal to 31.58 Å³ per atom.", "Band gap (HSEsol): none, as the valence and conduction bands overlap, by at least 0.36 eV."]}, "run_times": {"this_calculation": ["r²SCAN single point, 3 runs (2 atoms): from 3 s (9×9×9 k-mesh) to 12 s (3,584 k-points) on 4 vCPUs (Intel Xeon), summing to 19 s.", "r²SCAN relaxation, 3 runs (2 atoms): from 9 s (320 k-points, 8 steps) to 42 s (15×15×15 k-mesh, 5 steps) on 4 vCPUs (Intel Xeon), summing to 82 s.", "HSEsol relaxation (2 atoms, 9×9×9 k-mesh, 7 steps): 2.3 min on 16 vCPUs (AMD EPYC).", "r²SCAN single point with band energies, 4 runs (2 atoms, 9×9×9 k-mesh): from 3 s (bands at 22 k-points) to 19 s (bands at 1,315 k-points) on 4 vCPUs (Intel Xeon), summing to 35 s.", "HSEsol single point with band energies (2 atoms, 7×7×7 k-mesh, bands at 10 k-points): 29 s on 16 vCPUs (AMD EPYC).", "Together these used 54 vCPU-minutes."]}}